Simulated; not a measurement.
{"formula": "As2Te3", "space_group": "C2/m", "property": "a dopant's or impurity's charge states, levels and formation energy", "of": {"defect": "Ca on As's site", "site": ["As", "4i", 0.1175, 0, 0.4386]}, "series": ["Guests on As's site in As2Te3 (C2/m)", "Ca on As's site in different crystals"], "results": {"r²SCAN+rVV10": {"method": {"name": "r²SCAN+rVV10 supercell at one k-point, searched from several starting structures in PBEsol, corrected for its size, and set against HSE06's band edges, with the energies of the states that are stable or nearly so from a larger supercell of 100 atoms at four k-points", "program": "VASP 6.6.1 for the supercells and the alignment of the band edges, and our DFT code for the host's permittivities, gap in HSE06 and competing phases, with our own scripts for the search, the relaxations and the size correction", "known_error": "As it's run here, 23 levels of single acceptors were 0.20 eV from measured ones on average, or 48% of their mean depth, and mostly too deep. It gave no value for 1 more, which may be the harder ones. For impurities of all sorts it missed our pass mark in Ge, since it lacked over a fifth of the levels and it often mistook the change from one guest to another: 29 levels were 24% of the gap off on average, and mostly too high. The tests of the method as it's run here weren't blind: the calculation, and our rules for which values count, were refined after results on those cases had been seen, though nothing was fitted to them. With earlier builds and no larger supercell, a blind test missed our pass mark on 15 acceptors, whose depths were 0.20 eV from measured ones on average (75% of the mean depth), and mostly too large. Formation energies were checked only for 8 interstitial 3d metals in Si, and were 0.43 eV (16%) from measured ones on average, and mostly too low.", "formation_energies": "They are VASP's, all lowered by 0.01 eV, which is our DFT code's difference from it on single points at a charge of −1, each with its own elements. That is because VASP's PAW files here are lighter."}, "values": {"host_band_gap_in_HSE06_eV": 0.76, "stable_charges": [1, -1], "further_charges_may_be_stable": true, "transition_levels": [{"charges": "+1/-1", "above_valence_band_eV": 0.04, "below_conduction_band_eV": 0.72}], "formation_energy_with_fermi_level_at_valence_band_top_eV": {"+1": 1.06, "-1": 1.14}, "formation_energy_with_fermi_level_in_mid_gap_eV": 0.76, "growth_for_these_energies": {"favours_the_defect": "most", "chemical_potentials_from_elements_at_0_K_eV": {"Ca": -3.83, "As": -0.02}, "in_equilibrium_with": ["elemental Te", "solid CaTe from the Materials Project"]}}, "bader_charges": {"method": "Bader's partition of r²SCAN+rVV10's density in our DFT code, on VASP's structures and spins, in units of e. They are usually much smaller than formal charges.", "by_the_cell's_charge": {"+1": {"guest": 1.47, "atom_that_it_replaces": 0.08, "nearest_neighbours": [{"element": "As", "count": 2, "mean_charge": 0.13, "in_the_perfect_crystal": 0.23}, {"element": "Te", "count": 5, "mean_charge": -0.34, "in_the_perfect_crystal": -0.09}]}, "−1": {"guest": 1.41, "atom_that_it_replaces": 0.08, "nearest_neighbours": [{"element": "As", "count": 1, "mean_charge": 0.0, "in_the_perfect_crystal": 0.08}, {"element": "Te", "count": 7, "mean_charge": -0.31, "in_the_perfect_crystal": -0.08}]}}}, "second_code": {"method": "Our DFT code repeated the stable states in r²SCAN+rVV10 as single points on VASP's structures and spins, with its own PAW files and its own energies of the elements. It then searched each for a lower electronic state, with the spin free and the atoms held. The structures, the band edges, any change in a larger supercell and any hydrogen-like estimate are taken from the first calculation, so those aren't checked.", "levels_above_valence_band": {"(+1/−1)": {"VASP_eV": 0.04, "dft_eV": 0.03, "difference_as_percent_of_the_gap": -0.8}}, "formation_energy_from_the_elements_in_mid_gap": {"VASP_eV": -3.04, "dft_eV": -3.05, "difference_as_percent": -0.4}, "search_by_charge": {"+1": "It found no state more than 0.05 eV lower.", "−1": "It found no state more than 0.05 eV lower."}}}, "HSE06": {"method": {"name": "HSE06 supercell at one k-point, with the atoms relaxed from where r²SCAN+rVV10 left them after a search in PBEsol, and also from where the other hybrid did, and corrected for its size, with r²SCAN+rVV10's changes of energy in a larger supercell of 100 atoms at four k-points", "program": "Our DFT code, after the semilocal runs in VASP 6.6.1, with our own scripts for the search, the relaxations and the size correction", "known_error": "As it's run here, 22 levels of single acceptors were 0.12 eV from measured ones on average, or 29% of their mean depth. It gave no value for 2 more, which may be the harder ones. For impurities of all sorts it missed our pass mark in Ge, since it lacked over a fifth of the levels and it often mistook the change from one guest to another: 30 levels were 24% of the gap off on average, and mostly too high. The tests of the method as it's run here weren't blind: the calculation, and our rules for which values count, were refined after results on those cases had been seen, though nothing was fitted to them."}, "values": {"host_band_gap_eV": 0.73, "stable_charges": [1, -1], "further_charges_may_be_stable": true, "transition_levels": [{"charges": "+1/-1", "above_valence_band_eV": 0.03, "below_conduction_band_eV": 0.7}]}}, "DD-RSH-CAM": {"method": {"name": "DD-RSH-CAM supercell at one k-point, with the atoms relaxed from where r²SCAN+rVV10 left them after a search in PBEsol, and also from where the other hybrid did, and corrected for its size, with r²SCAN+rVV10's changes of energy in a larger supercell of 100 atoms at four k-points", "program": "Our DFT code, after the semilocal runs in VASP 6.6.1, with our own scripts for the search, the relaxations and the size correction", "known_error": "As it's run here, 20 levels of single acceptors were 0.53 eV from measured ones on average, or 122% of their mean depth, and mostly too deep. We count that as a miss. It gave no value for 4 more, which may be the harder ones. For impurities of all sorts it missed our pass mark in Ge, since it lacked over a fifth of the levels and it often mistook the change from one guest to another: 30 levels were 23% of the gap off on average, and mostly too high. The tests of the method as it's run here weren't blind: the calculation, and our rules for which values count, were refined after results on those cases had been seen, though nothing was fitted to them."}, "values": {"host_band_gap_eV": 0.6, "stable_charges": [0, -1], "transition_levels": [{"charges": "0/-1", "rests_on": "a hydrogen-like model with r²SCAN's band mass", "above_valence_band_eV": 0.0, "below_conduction_band_eV": 0.6, "kind": "shallow acceptor"}]}}}, "formation_energy_from_the_elements_in_mid_gap": {"about": "The guest comes from its element at 0 K, and any atom that it replaces returns to its own, so no compound limits their chemical potentials. The Fermi level is in the middle of HSE06's gap, and each method has its own lowest charge there. The elements have r²SCAN's structures and magnetic orders in each method, but for weak moments and moves worth under 0.05 eV, and any change that r²SCAN found in a larger supercell is added in each. Unless it's noted otherwise, the r²SCAN and rev-vdW-DF2 values are VASP's, shifted by our DFT code's difference from it on single points in r²SCAN. The HSE06 value comes from the same code and supercells as its levels, with no dispersion forces. The rev-vdW-DF2 value comes from single points in VASP on r²SCAN's structures and spins, at each charge within 0.5 eV of the lowest in r²SCAN. HSE06's and rev-vdW-DF2's formation energies haven't been checked against measurements.", "r²SCAN+rVV10": {"program": "VASP, shifted towards our DFT code", "charge": -1, "energy_eV": -3.05}, "HSE06": {"program": "our DFT code", "charge": -1, "energy_eV": -2.97, "by_charge_with_fermi_level_at_valence_band_top_eV": {"+1": -2.66, "−1": -2.6}}, "rev-vdW-DF2": {"program": "VASP, shifted towards our DFT code", "charge": -1, "energy_eV": -2.65}, "agreement": {"on_the_sign": "they agree", "spread_eV": 0.4, "spread_as_percent_of_the_mean_size": 14}}, "explaining_quantities": {"about": "These are for the first supercell, and the charges that came out stable, except those whose energy is only an estimate. Each functional relaxes from the last one's structure, and stops once it's predicted to gain under 8 meV more (16 in r²SCAN, after its first step), so distances may be a few hundredths of an Å off its own minimum, or still the last one's. One k-point can split bonds that should be equal, by as much as 6% for a soft centre in a narrow gap, and so a splitting of that size doesn't show a real distortion. A guest's move off its site may be false too. Orbitals are Kohn–Sham ones at the supercell's one k-point, which misses the band edges, and count from that functional's own valence-band top with no correction for the cell's charge, so they aren't transition levels. The nearest atoms needn't all be bonded.", "host_band_edges_on_r²SCAN+rVV10's_structure_with_the_mean_potentials_aligned": {"r²SCAN+rVV10": {"valence_band_top_eV": 0.0, "conduction_band_bottom_eV": 0.52}, "HSE06": {"valence_band_top_eV": -0.15, "conduction_band_bottom_eV": 0.61}}, "host_static_permittivity_in_r²SCAN_principal_values": [21.2, 119.8, 139.8], "r²SCAN+rVV10": {"moments_and_shares": "within VASP's atomic spheres", "nearest_atoms_of_the_replaced_atom_Å": {"Te": [2.61, 2.69, 2.7]}, "by_charge": {"+1": {"nearest_atoms_Å": {"Te": [3.15, 3.15, 3.15, 3.4], "As": [3.71]}, "guest_off_its_site_Å": 0.66, "largest_move_of_a_host_atom_Å": 1.43, "the_cell's_moment_μB": 0, "highest_filled_orbital": {"eV": -0.16, "percent_on_the_guest": 1}, "lowest_empty_orbital": {"eV": 0.7, "percent_on_the_guest": 2}}, "-1": {"nearest_atoms_Å": {"Te": [3.18, 3.18, 3.19, 3.19, 3.47, 3.47], "As": [3.26]}, "guest_off_its_site_Å": 0.84, "largest_move_of_a_host_atom_Å": 0.26, "the_cell's_moment_μB": 0, "highest_filled_orbital": {"eV": -0.15, "percent_on_the_guest": 0}, "lowest_empty_orbital": {"eV": 0.66, "percent_on_the_guest": 1}}}}, "HSE06": {"moments_and_shares": "Hirshfeld's and Voronoi's, in our DFT code", "nearest_atoms_of_the_replaced_atom_Å": {"Te": [2.59, 2.68, 2.69]}, "by_charge": {"+1": {"nearest_atoms_Å": {"Te": [3.15, 3.15, 3.42], "As": [3.71, 3.73]}, "guest_off_its_site_Å": 0.66, "largest_move_of_a_host_atom_Å": 1.44, "the_cell's_moment_μB": 0, "highest_filled_orbital": {"eV": -0.2, "percent_on_the_guest": 1}, "lowest_empty_orbital": {"eV": 1.0, "percent_on_the_guest": 3}}, "-1": {"nearest_atoms_Å": {"Te": [3.16, 3.17, 3.2, 3.2, 3.48, 3.48], "As": [3.31]}, "guest_off_its_site_Å": 0.82, "largest_move_of_a_host_atom_Å": 0.29, "the_cell's_moment_μB": 0, "highest_filled_orbital": {"eV": -0.19, "percent_on_the_guest": 1}, "lowest_empty_orbital": {"eV": 0.96, "percent_on_the_guest": 1}}}}, "DD-RSH-CAM": {"moments_and_shares": "Hirshfeld's and Voronoi's, in our DFT code", "nearest_atoms_of_the_replaced_atom_Å": {"Te": [2.6, 2.69, 2.69]}, "by_charge": {"-1": {"nearest_atoms_Å": {"Te": [3.16, 3.16, 3.19, 3.19, 3.45, 3.45], "As": [3.37]}, "guest_off_its_site_Å": 0.81, "largest_move_of_a_host_atom_Å": 0.44, "the_cell's_moment_μB": 0, "highest_filled_orbital": {"eV": -0.18, "percent_on_the_guest": 1}, "lowest_empty_orbital": {"eV": 0.85, "percent_on_the_guest": 1}}}}}, "structure": {"host": {"relaxed_in": "r²SCAN+rVV10", "relaxed_by": "our DFT code", "cell": {"a": 14.613, "b": 4.022, "c": 9.989, "beta": 94.73}, "sites": [["As", "4i", 0.1175, 0, 0.4386], ["As", "4i", 0.2951, 0, 0.8586], ["Te", "4i", 0.1283, 0, 0.9679], ["Te", "4i", 0.2785, 0, 0.3361], ["Te", "4i", 0.4653, 0, 0.7121]], "starting_structure": "a measured one from the Crystallography Open Database"}, "defect_in_r²SCAN+rVV10": {"supercell_vectors_Å": [[-0.856, 0.0, 9.952], [7.307, -10.054, 0.024], [7.307, 10.054, 0.024]], "the_16_nearest_atoms_from_the_guest_by_charge_Å": {"+1": [["Te", 1.08, 2.0, 2.17], ["Te", -1.81, -2.04, -1.57], ["Te", 1.07, -2.0, 2.19], ["Te", -1.81, 2.05, -1.57], ["Te", 3.24, 0.02, -1.04], ["As", 0.87, -2.04, -2.95], ["As", 0.88, 2.06, -2.96], ["As", -0.8, -3.98, -0.1], ["As", -0.79, 3.99, -0.1], ["As", -3.92, 0.01, 1.37], ["As", 3.6, -1.93, 1.46], ["As", 3.61, 1.92, 1.45], ["Te", 1.74, -3.94, -0.89], ["Te", 1.75, 3.97, -0.89], ["Te", -2.88, -1.99, 2.85], ["Te", -2.87, 2.01, 2.85]], "-1": [["Te", 2.61, 0.0, -1.61], ["Te", -0.86, 2.07, -2.25], ["Te", -0.87, -2.07, -2.25], ["Te", 1.85, -2.07, 1.57], ["Te", 1.85, 2.07, 1.57], ["As", -3.2, 0.0, 0.64], ["Te", -1.93, -1.96, 2.12], ["Te", -1.93, 1.96, 2.12], ["As", 0.09, 4.07, -0.84], ["As", 0.08, -4.07, -0.84], ["As", 1.84, -1.91, -3.41], ["As", 1.84, 1.91, -3.42], ["As", 2.59, 0.0, 3.67], ["Te", 0.06, 0.0, 4.64], ["As", 4.36, -1.99, 0.74], ["As", 4.36, 1.99, 0.74]]}}}, "notes": {"on all the methods": ["Charges from +1 to −1 were calculated, in a supercell of 50 atoms whose images lie 10.0 Å apart. There, at one mean-value k-point, away from Γ, VASP relaxed 52 defect structures with PBEsol, and then, with r²SCAN+rVV10, the best at each charge that the defect held. A relaxation stops, often at its first step in the second functional, once it is predicted to gain under 4 meV more in the first or 8 meV in the second (16 after its first step), and that gain is counted. One that runs out of steps may have up to 50 meV left. The size correction (after Kumagai and Oba) uses a static permittivity of 21 to 140 by axis. Of the structures in PBEsol, 16 began from random distortions on the reported site, at charges of +1 and −1, and seven of these came to no usable end. Where PBEsol left other forms near the best there, the lowest few were relaxed in r²SCAN+rVV10 too. Last, one in PBEsol began from the best structure of a nearby charge. That stage, with its finds carried to nearby charges, lowered the first supercell's own state by 0.43 eV at +1. Since the first supercell's size can decide between close structures, one more of them, at a charge of +1, was relaxed in r²SCAN+rVV10 in a larger one too. No clearly lower state came of that. Each of two sites of As had its own search through the charges. The numbers here are for the site As1, on which the defect costs least in r²SCAN+rVV10, to within 0.05 eV, at a charge of −1.", "The levels on the other site are only for information, and are from r²SCAN+rVV10's energies in the first supercell, counted from HSE06's valence-band top. On As2 it costs 0.05 eV more in mid-gap, and has (0/−1) shallow, under 0.01 eV from the valence-band top by a hydrogen-like model.", "Only the nearest neighbours are listed, so longer bonds may be left out.", "An element's sites are numbered in the order in which the structure lists them.", "Every value leaves out spin–orbit coupling, which in r²SCAN+rVV10 narrows the host's gap by 0.14 eV (26%).", "The host was relaxed with its symmetry kept. On a coarser k-mesh that both codes took, VASP's gap with the supercell's PAW files differs from our DFT code's in HSE06 by −0.042 eV (−5.5%), and in DD-RSH-CAM by −0.019 eV (−3.1%). The conduction-band bottom is set by our DFT code's gap, so depths below it from VASP's cells would change by as much against VASP's own.", "DD-RSH-CAM's share of exact exchange comes from the electronic permittivity in r²SCAN, and wasn't made self-consistent. Fitted to the screening in the random-phase approximation on r²SCAN's bands, its inverse range is 1.20 Å⁻¹.", "The search can still miss a lower structure. In 91 settled defects of a random sample, twelve further random starting structures at each charge that they held lowered the least energy at some Fermi level by over 0.1 eV in 11, in r²SCAN's first supercell. The median of those falls was 0.4 eV (17% of the gap), and the largest 1.9 eV. Counting unstable charges too, 27 of 424 states fell by over 0.1 eV. This record's values include no such further random structures.", "At a charge of +1, the stage with random starts replaced the search's earlier state, for a gain of under 0.5 eV. That earlier state may not have gone on to any larger supercell or hybrid, where it could be the lower. ", "To scale any error here, 0.1 eV is 13% of this crystal's gap in HSE06. The tests and other runs of ours that the methods' notes cite mostly used earlier builds of the programs."], "on r²SCAN+rVV10": ["Aligned by the mean electrostatic potential, HSE06's valence-band top lies 0.15 eV below r²SCAN+rVV10's, and its conduction-band bottom 0.09 eV above r²SCAN+rVV10's, whose gap is 0.52 eV with the supercell's settings. Unless it is said below, a deep level stays put while those edges move, so its depth changes by that edge's shift.", "With r²SCAN+rVV10, VASP also relaxed the states that are stable or nearly so in a larger supercell, of 100 atoms whose images lie 14.6 Å apart, and corrected them likewise. That changed their energies by +0.33 eV at +1 and +0.21 eV at −1. In that cell they and the perfect crystal were last relaxed with four k-points in place of one, which by itself changed their energies by up to 0.28 eV. The results include those changes, while the structures are the first cell's. Any other charge takes the change of the nearest one that was repeated. Counting from the valence-band top, the first cell alone gave (+1/−1) at 0.10 eV. A still larger cell might move the formation energy by up to as much again, either way.", "The level (+1/−1) takes more than one electron at once, but there the charge 0 lies 0.04 eV higher by a hydrogen-like estimate, so near that a negative U isn't shown.", "The level (+1/−1) lies so near the valence-band top that the charge +1 may not be stable.", "The chemical potentials rest on energies at 0 K in r²SCAN+rVV10, by our DFT code, of the elements, the host and any competing phases, each relaxed within its symmetry and searched for lower magnetic states in small cells. Those phases were picked from lists of known and predicted crystals by earlier calculations and learned potentials' estimates, so one may have been missed. Unmeasured cells that seem to be only the host with a little of the guest weren't counted.", "This Ca has no valence electron left to give once the defect's charge is −1, so at +1 the further holes are on the host's atoms."], "on HSE06": ["Our DFT code then relaxed the perfect cell and three of the defect's structures in HSE06, on the same lattice but without dispersion forces. The perfect cell's atoms moved by up to 0.03 Å, which gained 0.08 eV, and the defect's structures were given the same moves beforehand. The valence-band top and the gap of 0.73 eV are HSE06's by our DFT code for the crystal's own cell, whose atoms were relaxed likewise, but on a k-mesh and with its symmetry kept. That narrowed the gap by 0.03 eV.", "At each structure's end our DFT code searched for a lower electronic state, with the net spin free. The atoms were held in that search, so it can miss a state that is lower only once they have moved. For the states that count it found none more than 0.03 eV lower.", "At a charge of −1 the defect was also relaxed from the structure and spin that it has in DD-RSH-CAM, which gave no clearly lower state that it holds tightly.", "With r²SCAN+rVV10, VASP also relaxed the states that are stable or nearly so in a larger supercell, of 100 atoms whose images lie 14.6 Å apart, and corrected them likewise. That changed their energies by +0.33 eV at +1 and +0.21 eV at −1. In that cell they and the perfect crystal were last relaxed with four k-points in place of one, which by itself changed their energies by up to 0.28 eV. HSE06 wasn't run in that cell, and its energies at those charges are given the same changes. Any other charge takes the change of the nearest one that was repeated.", "As the Fermi level rises through the gap, the defect's charge goes from +1 to −1. (+1/−1) lies 0.03 eV above the valence-band top and 0.70 eV below the conduction-band bottom. It takes more than one electron at once, but there the charge 0 lies 0.03 eV higher by a hydrogen-like estimate, so near that a negative U isn't shown.", "Counting from the valence-band top, the study from r²SCAN+rVV10's energies, in HSE06's gap of 0.76 eV on r²SCAN's structure, has (+1/−1) at 0.04 eV.", "The defect's own relaxation in HSE06 gained 0.04 eV at +1 and 0.04 eV at −1.", "The level (+1/−1) lies so near the valence-band top that the charge +1 may not be stable.", "This Ca has no valence electron left to give once the defect's charge is −1, so at +1 the further holes are on the host's atoms."], "on DD-RSH-CAM": ["Our DFT code then relaxed the perfect cell and three of the defect's structures in DD-RSH-CAM, on the same lattice but without dispersion forces. The perfect cell's atoms moved by up to 0.02 Å, which gained 0.01 eV, and the defect's structures were given the same moves beforehand. The valence-band top and the gap of 0.60 eV are DD-RSH-CAM's by our DFT code for the crystal's own cell, whose atoms were relaxed likewise, but on a k-mesh and with its symmetry kept. That hardly changed the gap. DD-RSH-CAM's share of exact exchange falls from 100% at short range to 3% at long range, which is the inverse of the crystal's electronic permittivity, and is half way between at 0.4 Å.", "At each structure's end our DFT code searched for a lower electronic state, with the net spin free. The atoms were held in that search, so it can miss a state that is lower only once they have moved. For the states that count it found none more than 0.03 eV lower.", "At a charge of −1 the defect was also relaxed from the structure and spin that it has in HSE06, which gave no clearly lower state that it holds tightly.", "With r²SCAN+rVV10, VASP also relaxed the states that are stable or nearly so in a larger supercell, of 100 atoms whose images lie 14.6 Å apart, and corrected them likewise. That changed their energies by +0.33 eV at +1 and +0.21 eV at −1. In that cell they and the perfect crystal were last relaxed with four k-points in place of one, which by itself changed their energies by up to 0.28 eV. DD-RSH-CAM wasn't run in that cell, and its energies at those charges are given the same changes. Any other charge takes the change of the nearest one that was repeated.", "As the Fermi level rises through the gap, the defect's charge goes from 0 to −1. (0/−1) is shallow: no deeper state of its hole was found, and a hydrogen-like model with a calculated band mass of 0.2 free-electron masses binds it by under 0.01 eV. No positive state was found to be stable in the gap (though the crossing (+1/−1) lies only 0.03 eV inside the valence band).", "Counting from the valence-band top, the study from r²SCAN+rVV10's energies, in HSE06's gap of 0.8 eV, has (+1/−1) at 0.04 eV. That puts (+1/−1) 0.72 eV below HSE06's conduction-band bottom.", "At a charge of +1 it can rearrange, but the best such structure that was found misses being stable by 0.07 eV where it comes nearest: it has 5 Te at 3.15 to 3.41 Å and 2 As at 3.70 Å, where As had 5 Te at 2.64 to 3.30 Å and 2 As at 3.88 Å, and lies 0.7 Å off the site, and one Te atom has moved 1.4 Å away from the defect's site, and two Te have formed a bond of 2.73 Å.", "The defect's own relaxation in DD-RSH-CAM gained 0.02 eV at +1 and 0.05 eV at −1.", "A shallow level's depth isn't the hybrid's own, since the model takes the mass and permittivity that the study in r²SCAN used."]}, "run_times": ["HSE06 single point, with a search for lower states, in our DFT code (50 atoms): 183 s on 8 vCPUs (AMD EPYC).", "HSE06 relaxation, with a search for lower states, in our DFT code, 4 runs (50 atoms): 180 to 378 s each on 8 vCPUs (AMD EPYC, Intel Xeon).", "HSE06 band edges of the host in our DFT code (10 atoms): 23 s on 16 vCPUs (AMD EPYC).", "HSE06 relaxation of the host's own cell in our DFT code (10 atoms): 131 s on 8 vCPUs (Intel Xeon).", "HSE06 band edges of the host in our DFT code (10 atoms): 117 s on 8 vCPUs (Intel Xeon).", "DD-RSH-CAM single point, with a search for lower states, in our DFT code (50 atoms): 211 s on 8 vCPUs (AMD EPYC).", "DD-RSH-CAM relaxation, with a search for lower states, in our DFT code, 4 runs (50 atoms): 169 to 1,154 s each on 8 vCPUs (AMD EPYC, Intel Xeon).", "DD-RSH-CAM band edges of the host in our DFT code (10 atoms): 25 s on 16 vCPUs (AMD EPYC).", "DD-RSH-CAM relaxation of the host's own cell in our DFT code (10 atoms): 118 s on 8 vCPUs (Intel Xeon).", "DD-RSH-CAM band edges of the host in our DFT code (10 atoms): 53 s on 8 vCPUs (AMD EPYC).", "HSE06 single point of a reference in our DFT code, 2 runs (1 to 2 atoms): 12 to 28 s each on 8 vCPUs (AMD EPYC).", "r²SCAN+rVV10 single point, with a search for lower states, in our DFT code, 3 runs (50 atoms): 56 to 149 s each on 8 vCPUs (AMD EPYC, Intel Xeon).", "r²SCAN+rVV10 single point of a reference in our DFT code, 2 runs (1 to 2 atoms): 3 to 8 s each on 8 vCPUs (AMD EPYC, Intel Xeon)."]}